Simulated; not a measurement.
{"formula": "InGaAl2O6", "space_group": "C2/c", "property": "Seebeck coefficient against doping and temperature", "of": {"carriers": "electrons"}, "method": {"name": "Boltzmann equation at a constant relaxation time, on r²SCAN's bands with spin–orbit coupling", "program": "The DFT code and BoltzTraP2 26.3.1", "known_error": "In our only tests with gaps over 1 eV in r²SCAN, on three oxides and TiCoSb, whose gaps reach 2.2 eV, it fell short of all 14 measured coefficients, typically by a third."}, "notes": ["BoltzTraP2 interpolated the bands from 156 k-points that symmetry leaves distinct, and misses further points near the edges by about 1 meV.", "Each mass is that of one parabolic band with as many electrons and the same conductivity or Seebeck coefficient.", "The values without an axis are for grains of all orientations side by side. In so low a symmetry the axes are the conductivity's principal ones, which are found anew at each doping and temperature.", "While one sign of carrier conducts, the coefficient depends on how the relaxation time changes with energy, and not on its length. The second set of values has scattering in proportion to the density of states, which in doped crystals missed measurements by more, nearly always falling short, and sometimes had the wrong sign.", "The highest power factor is sought among the dopings of 10¹⁷ to 10²¹ per cm³ that give the coefficient the carriers' own sign, and leave the Fermi level within 0.5 eV of the gap.", "Doping only moves the Fermi level in the static crystal's bands, which is crude at 10²¹ per cm³. Phonon drag and polarons are left out, and whether the crystal can be so doped or so heated isn't calculated.", "The remaining notes are on the crystal's structure and ground state.", "The gap of an oxide of Zn, Cd, In or tetravalent Sn in r²SCAN is often half the real one."], "caution": "Some of these results are doubtful; see the notes after them.", "structure": {"cell": {"a": 8.796, "b": 10.137, "c": 5.746, "beta": 115.26}, "sites": [["In", "4e", 0, 0.1039, 0.25], ["Ga", "4e", 0, 0.8022, 0.25], ["Al", "8f", 0.1332, 0.4234, 0.1808], ["O", "8f", 0.109, 0.252, 0.0839], ["O", "8f", 0.1161, 0.4431, 0.4733], ["O", "8f", 0.1305, 0.073, 0.6706]], "relaxed_in": "r²SCAN", "starting_structure": "a calculated one from the Alexandria database"}, "values": {"net_doping_per_cm3": [1e+18, 1e+19, 1e+20, 1e+21], "seebeck_coefficient_microvolt_per_K": {"300 K": [-359, -174, -50, null], "600 K": [-450, -256, -96, null], "900 K": [-504, -309, -134, null]}, "seebeck_coefficient_with_scattering_by_density_of_states_microvolt_per_K": {"300 K": [-309, -132, -29, null], "600 K": [-399, -208, -60, null], "900 K": [-451, -257, -89, null]}, "seebeck_coefficient_by_axis_microvolt_per_K": {"best conducting": {"300 K": [-360, -174, -51, null], "600 K": [-451, -257, -97, null], "900 K": [-505, -310, -135, null]}, "second": {"300 K": [-360, -174, -51, null], "600 K": [-451, -257, -97, null], "900 K": [-506, -310, -135, null]}, "third": {"300 K": [-358, -173, -49, null], "600 K": [-448, -255, -94, null], "900 K": [-502, -306, -131, null]}}, "conductivity_over_relaxation_time_1e18_per_ohm_m_s": {"300 K": [0.078, 0.77, 7.1, null], "600 K": [0.075, 0.74, 6.9, null], "900 K": [0.072, 0.71, 6.7, null]}, "conductivity_over_relaxation_time_by_axis_1e18_per_ohm_m_s": {"best conducting": {"300 K": [0.084, 0.83, 7.7, null], "600 K": [0.081, 0.8, 7.5, null], "900 K": [0.078, 0.77, 7.3, null]}, "second": {"300 K": [0.077, 0.76, 7.1, null], "600 K": [0.074, 0.74, 6.9, null], "900 K": [0.072, 0.71, 6.8, null]}, "third": {"300 K": [0.074, 0.72, 6.5, null], "600 K": [0.07, 0.69, 6.3, null], "900 K": [0.066, 0.66, 6.1, null]}}, "fermi_level_above_the_conduction_band_bottom_eV": {"300 K": [-0.04, 0.03, 0.21, null], "600 K": [-0.14, -0.01, 0.2, null], "900 K": [-0.26, -0.07, 0.18, null]}, "conductivity_mass_in_electron_masses": {"300 K": [0.36, 0.36, 0.4, null], "600 K": [0.38, 0.38, 0.41, null], "900 K": [0.39, 0.39, 0.42, null]}, "seebeck_mass_in_electron_masses": {"300 K": [0.35, 0.35, 0.37, null], "600 K": [0.36, 0.36, 0.37, null], "900 K": [0.36, 0.36, 0.37, null]}, "highest_power_factor_over_relaxation_time_1e10_W_per_m_K2_s": {"300 K": 2.4, "600 K": 6.7, "900 K": 12}, "doping_at_that_power_factor_per_cm3": {"300 K": 2e+19, "600 K": 5e+19, "900 K": 1e+20}, "seebeck_coefficient_at_that_power_factor_microvolt_per_K": {"300 K": -134, "600 K": -134, "900 K": -136}, "gap_of_these_bands_eV": 2.49}, "ground_state": {"method": "r²SCAN", "program": "dft", "energy_above_hull_meV_per_atom": 104, "magnetic_order": "none"}, "notes_on_the_results": {"notes": ["The bands have a gap of 2.49 eV, against a gap of 2.48 eV without spin–orbit coupling.", "Within 0.3 eV of their bottom, the conduction bands have minima at Γ (one valley).", "A null Seebeck coefficient at one doping is where the Fermi level would lie over 0.5 eV beyond the gap, which wasn't calculated."]}, "run_times": {"this_property": ["r²SCAN+SOC single point with band energies, 3 runs (20 atoms, 36 k-points): from 21 s (bands at 54 k-points) to 30 s (bands at 88 k-points) on 16 vCPUs (AMD EPYC), summing to 76 s.", "BoltzTraP2, band interpolation and Boltzmann transport (20 atoms, 9 bands, 156 irreducible k-points): 5 s on 4 vCPUs (AMD EPYC).", "BoltzTraP2, band interpolation and search for valleys (20 atoms, 9 bands, 156 irreducible k-points): 3 s on 4 vCPUs (AMD EPYC).", "Together these used 21 vCPU-minutes."]}}